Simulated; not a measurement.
{"title": "A matched pair for the selective deposition of Ru: Ru(tmm)(CO)₃, with butanal as the inhibitor, on Pt(111) and on SiO₂", "precursor": "Ru(tmm)(CO)₃ [tricarbonyl(trimethylenemethane)ruthenium]", "inhibitor": "butanal", "co-reactant": "H₂ [hydrogen]", "series": ["Selective deposition: Ru(tmm)(CO)₃ [tricarbonyl(trimethylenemethane)ruthenium], after butanal, on two surfaces. The first is each member in turn, and the second is amorphous SiO₂ with 4.1 OH per nm²", "Selective deposition: Ru(tmm)(CO)₃ [tricarbonyl(trimethylenemethane)ruthenium], after each inhibitor, on two surfaces. The first is bare Pt(111), and the second is amorphous SiO₂ with 4.1 OH per nm²"], "method": "Plane-wave PAW DFT, on periodic slabs. Learned potentials quenched any glass and proposed the poses and paths, and r²SCAN+rVV10 refined the lowest, so it gives the structures, bond lengths and charges. The other functionals' energies are single points on those structures, with hybrids only where the slab has a gap. A lower pose or path may exist, and only a few sorts of first reaction were searched. On a layer those were up to three sorts at what is left of the surface, and one attack on the inhibitor.", "known_errors": "Such calculations failed our test of whether they predict a measured selectivity. A kinetic rule, which we fixed beforehand, turned their energies into a call of growth on one surface, on the other, or with no selectivity. It was right for 22 of 50 published cases (44%), where always saying “no selectivity” is right for 25. Of the 25 selective cases it got 6 and had 3 backwards, and it called 9 of the other 25 selective. Where all the functionals agreed it was right for 19 of 38. On 24 further cases it got 11, as does that same guess. This tests the slabs, the energies and that rule together, and says nothing of any one energy's accuracy. The simpler comparisons of rates that are given here weren't tested themselves, and neither they nor the methods' agreement should be read as a forecast of whether or where a film grows. Each surface is one small, ideal patch, which is taken to stay as it is. A rate is that of the most reactive site that was found, however scarce, so a face with few such sites can seem as reactive as one with many. Steps, grain boundaries, dirt, later reactions, the precursor's decomposition in the gas and the growth of nuclei are left out, so a ratio of first steps' rates isn't a film's selectivity. This method's transition states missed our check against measurements: r²SCAN+rVV10 put 18 of 19, mostly of small molecules on silicon and metals, lower against the gas than experiments do, and was off by 0.38 eV on average (76% of their mean size, or 3.7 decades in a rate at 250 °C), and rev-vdW-DF2 by 0.30 eV (59%). A second check judged r²SCAN+rVV10's mean errors by pass marks that we fixed beforehand. Its measurements are mostly of small molecules, and its desorptions mostly of weakly bound ones, near 200 K. The 55 free-energy barriers to desorption from metals were 22% off, mostly too high, which passes, but is no better than guessing one value for all (rev-vdW-DF2 was 30% off, mostly too low, and misses). Without Au and Ag r²SCAN+rVV10's error is 32%, which would miss. The 31 on bare oxides and graphite were 18% off, which passes (rev-vdW-DF2 was 29% off, and misses). The 20 prefactors of desorption were 1.5 decades off, mostly too high, which only just passes, but is no better than guessing one value for all. The 16 free-energy barriers to a first reaction on metals were 26% off, mostly too low, which misses (rev-vdW-DF2 was 26% off, mostly too low, and misses). The 14 free-energy barriers to a layer's decomposition on metals were 51% off, mostly too high, which misses, and is no better than guessing one value for all (rev-vdW-DF2 was 50% off, and misses). The worst was four times too high, in a perfect layer that left its fragments no free site, and 3 more layers gave no value. The 10 chances that a precursor reacts at a collision were 4.2 decades off, too high in 8, which misses, and is no better than guessing one value for all (rev-vdW-DF2 was 4.0 decades off, too high in 8, and misses). About half of those references are our estimates from the dose that saturates a face, whereas the calculation is for its best site. The 12 chances that H₂ or CH₄ reacts at a collision with a metal were 1.6 decades off, too high in 12, which passes (rev-vdW-DF2 was 1.0 decades off, too high in 10, and passes). The 43 full layers' densities were 27% off, which misses. On metals the outcome was right for 42 of 43 molecules that react on heating, and 18 of 27 that leave whole, which misses. Another 5 of its slowest cases hadn't ended. No rate was checked for a precursor of Mo, Ru or Hf, on a native oxide, or for any precursor on a layer. The SiO₂ slab isn't in its lowest form. The values here count from the slab as it was prepared, unless they say otherwise.", "definitions": "Energies are electronic ones, in eV, with no zero-point term. A binding energy, a top and a reaction energy count from the surface and the molecule apart, and are negative where they lie lower. A reaction's top is its highest saddle, or what stands in for one, and its products may lie higher still. Its barrier is that top above the whole molecule's bound state, as it's given. No barrier was searched between that state and the gas or a path's start, so the desorption barrier is taken as the binding's size. A reaction's values are those of the site where its path was followed, and its product may lie lower at another. A table of the fastest reaction's rates takes each method's own fastest at each temperature. But on a layer each reaction's way in from the gas was followed too, and gives the top where it's the harder step. A layer's loss counts from the intact layer, with any co-reactant apart. It's that of one of the better-held molecules, so a weaker one may go sooner, and the last ones later. A method that has no value for it is given r²SCAN+rVV10's in the fates. Those and the uptakes are a freshly dosed layer's, before any co-reactant. A star marks what is bound to the surface, and ·H a molecule or ligand that has taken up a hydrogen.", "rates": {"about": "Rates are by transition-state theory, from each named method's energies on r²SCAN+rVV10's structures, with a value for each temperature. The spread is the range of the methods' logarithms. rev-vdW-DF2 and optB88-vdW are close kin, so their agreement shows little. Gases are ideal, with their translation, rigid rotation, symmetry number and spin. Calculated vibrations are r²SCAN+rVV10's harmonic ones, of the whole molecule and of the surface's light atoms that it engages. A small imaginary one counts as real, and any under 50 cm⁻¹ is raised to that. Estimated vibrations come from a rule of ours, which turns a gas's rigid motions into soft vibrations and is fitted to calculated ones, so their prefactors are only typical ones. On 919 calculated states, most of them outside that fit, it misses the free energy's thermal part by 12% on average (about 13-fold in a rate at 280 °C), and by far more with bulky ligands, so it's shifted to match a like calculated state where there is one. For a bulky precursor that is bonded or reacting on an insulator's layer, that shift instead comes from fits of ours to how tightly its structure is held, made on about 4,000 calculated states. With each face left out in turn, they miss those states' thermal part by 5% on average (about threefold in a rate at 250 °C). They're less sure in the most crowded states, and at a top that is no saddle. On a conductor's layer the same fits are used, and are less sure, since they were made on insulators. They're corrected there by half of their mean miss on the clean face, for that precursor or else for others. Every site is taken to cover 0.2 nm², to match the calculated one, to ignore its neighbours and to trap each molecule that strikes it while it's empty. Desorption follows from that by detailed balance. “At once” marks a constant over kT/h, about 10¹³ s⁻¹, where this theory fails and no spread is given. A reaction's rate is how fast an unreacted site is converted for good, if that were its only reaction. A product can fall back until its by-product leaves, or until a further step uses it up, which is assumed to take a second. Only the time that a site spends unreacted is counted, so a rate can exceed that step's. A layer's group that leaves as a molecule counts as lost only once it's in the gas. An H atom that splits off an arriving molecule on a metal is assumed not to return. The rate includes the wait for a molecule, so it can't exceed the collisions, and methods that all reach that limit may still differ on the barrier. Tunnelling, other conformers and a weakly bound molecule's free gliding are left out, so the spread isn't the whole error. These are single steps on an ideal face, and not rates of growth.", "celsius": [150, 250, 350], "pressures_Pa": {"precursor": 10, "inhibitor": 100, "co-reactant": 100}}, "surfaces": {"Pt(111)": {"is": "bare Pt(111)", "work_function_eV": {"r²SCAN+rVV10": 5.82}}, "SiO₂": {"is": "amorphous SiO₂ with 4.1 OH per nm²", "note": "This is one patch of 1.5 nm² of one glass, whose sites differ from each other and from other patches'. It has strained small rings, and hollows about 5 Å deep.", "its_form_here": "These are the values of another form of the surface, 0.02 eV below the prepared one in r²SCAN+rVV10, to which it relaxed once a molecule was taken off.", "slab's_band_edges_from_the_vacuum_eV": {"r²SCAN+rVV10": {"highest_filled": -7.92, "lowest_empty": -1.73}, "HSE06-D3(BJ)": {"highest_filled": -8.86, "lowest_empty": -1.55}}}}, "precursor_on_the_clean_surfaces": {"Pt(111)": {"cell": "1.07 nm², 64 atoms before the gas, 3×3 k-points and 570 eV", "doubts": ["Some of these results are doubtful; see the notes after them."], "whole_molecule": {"held_by": "4 bonds between its C and the face's Pt and 4 bonds between its Ru and the face's Pt", "shortest_distances_Å": {"its C to the face's Pt": 2.03, "its Ru to the face's Pt": 2.57}, "its_most_stretched_bond": "Ru–C, by 75%", "bader_charge_of_the_bound_molecule_e": 0.16, "binding_energy_eV": {"r²SCAN+rVV10": -3.96, "rev-vdW-DF2": -3.3, "optB88-vdW": -3.35, "spread": "0.66 eV (17%)"}, "vibrations": "calculated", "desorption": {"log10_prefactor_per_second_at_250_C": 19.2, "log10_rate_constant_per_second": {"r²SCAN+rVV10": [-27.4, -18.4, -12.4], "rev-vdW-DF2": [-19.5, -12.0, -7.0], "optB88-vdW": [-20.0, -12.5, -7.4], "spread": [7.9, 6.4, 5.4]}}}, "fastest_reaction_by_r²SCAN+rVV10_at_250_C": {"equation": "Ru(tmm)(CO)₃ → C₇H₅O₃Ru* + H*, by C–H scission", "doubts": ["Some of these results are doubtful; see the notes after them."], "sort": "scission of one of its C–H bonds", "lengths_at_its_top_Å": {"C–H, parting": 1.53}, "bader_charge_of_the_gas's_atoms_at_its_end_e": 0.03, "barrier_eV": {"r²SCAN+rVV10": 0.94, "rev-vdW-DF2": 0.97, "optB88-vdW": 1.14, "spread": "0.20 eV (21%)"}, "reaction_energy_eV": {"r²SCAN+rVV10": -3.61, "rev-vdW-DF2": -2.88, "optB88-vdW": -2.78, "spread": "0.83 eV (23%)"}, "vibrations": "calculated and estimated", "log10_prefactor_per_second_at_250_C": 13.4, "notes_on_the_results": {"doubts": ["By r²SCAN+rVV10 at 250 °C its H could return within a second, so its rate holds only if that H is carried off."]}}, "log10_rate_of_the_fastest_reaction_per_site_per_second": {"r²SCAN+rVV10": [3.0, 4.1, 4.1], "rev-vdW-DF2": [2.6, 4.0, 4.1], "optB88-vdW": [0.6, 3.1, 4.0], "spread": [2.4, 1.0, 0.1]}, "other_reactions": [{"equation": "Ru(tmm)(CO)₃ → Ru(tmm)(CO)₂* + CO*", "doubts": ["Some of these results are doubtful; see the notes after them."], "r²SCAN+rVV10": {"reaction_energy_eV": -3.88}, "notes_on_the_results": {"doubts": ["At 250 °C its product mostly falls back.", "Its reaction energy is that of a lower form of the product, to which no way was calculated."]}}], "notes_on_the_results": {"doubts": ["The bound molecule has a bond far longer than in the gas (Ru–C, by 75%), so it's only loosely called whole. Its binding, and the barriers that count from it, are those of a molecule that has already opened or partly come apart.", "The program warned of the electronic state or energy of the bound molecule (unconfirmed nonmagnetic state)."]}}, "SiO₂": {"cell": "1.45 nm², 101 atoms before the gas, 1×1 k-points and 540 eV", "whole_molecule": {"held_by": "1 hydrogen bond between its O and the face's H", "shortest_distances_Å": {"its O to the face's H": 2.04}, "bader_charge_of_the_bound_molecule_e": 0.04, "binding_energy_eV": {"r²SCAN+rVV10": -0.86, "rev-vdW-DF2": -0.73, "optB88-vdW": -1.06, "HSE06-D3(BJ)": -0.93, "ωB97M-V": -0.89, "spread": "0.33 eV (38%)"}, "vibrations": "calculated", "desorption": {"log10_prefactor_per_second_at_250_C": 17.6, "log10_rate_constant_per_second": {"r²SCAN+rVV10": [8.8, 10.5, 11.6], "rev-vdW-DF2": [10.3, 11.7, 12.7], "optB88-vdW": [6.3, 8.5, 9.9], "HSE06-D3(BJ)": [7.9, 9.8, 11.0], "ωB97M-V": [8.4, 10.2, 11.4], "spread": [4.0, 3.2, 2.8]}}}, "fastest_reaction_by_r²SCAN+rVV10_at_250_C": {"equation": "O–H* + Ru(tmm)(CO)₃ → O–Ru(CO)₃(tmm·H)*", "doubts": ["Some of these results are doubtful; see the notes after them."], "sort": "addition of the face's O–H to its tmm ligand and its Ru", "lengths_at_its_top_Å": {"O–H, parting": 1.51, "H–C, forming": 1.3, "Ru–O, forming": 3.41}, "bader_charge_of_the_gas's_atoms_at_its_end_e": 0.73, "barrier_eV": {"r²SCAN+rVV10": 1.03, "rev-vdW-DF2": 0.96, "optB88-vdW": 0.96, "HSE06-D3(BJ)": 1.05, "ωB97M-V": 1.02, "spread": "0.09 eV (9%)"}, "top_eV": {"r²SCAN+rVV10": 0.17, "rev-vdW-DF2": 0.24, "optB88-vdW": -0.1, "HSE06-D3(BJ)": 0.12, "ωB97M-V": 0.13, "spread": "0.34 eV (200%)"}, "reaction_energy_eV": {"r²SCAN+rVV10": -1.23, "rev-vdW-DF2": -1.05, "optB88-vdW": -1.39, "HSE06-D3(BJ)": -1.19, "ωB97M-V": -1.33, "spread": "0.34 eV (28%)"}, "vibrations": "calculated", "log10_prefactor_per_second_at_250_C": 12.0, "notes_on_the_results": {"doubts": ["By r²SCAN+rVV10 at 250 °C its product mostly falls back, so its rate rests on the assumed further step, and would be higher if that is quicker.", "Its reaction energy is that of a lower form of the product, to which no way was calculated."]}}, "log10_rate_of_the_fastest_reaction_per_site_per_second": {"r²SCAN+rVV10": [-3.4, -3.8, -5.5], "rev-vdW-DF2": [-4.3, -5.5, -6.9], "optB88-vdW": [-0.3, -2.2, -4.2], "HSE06-D3(BJ)": [-2.8, -4.1, -5.8], "ωB97M-V": [-3.0, -3.0, -4.6], "spread": [4.0, 3.3, 2.7]}, "other_reactions": [{"equation": "Ru(tmm)(CO)₃ → Ru(tmm)(CO)₂* + CO", "doubts": ["Some of these results are doubtful; see the notes after them."], "r²SCAN+rVV10": {"reaction_energy_with_the_by_product_in_the_gas_eV": 0.93}, "notes_on_the_results": {"doubts": ["Its saddle is very loose, or another motion's."]}}]}}, "inhibitor_on_the_clean_surfaces": {"Pt(111)": {"cell": "1.07 nm², 64 atoms before the gas, 3×3 k-points and 570 eV", "doubts": ["Some of these results are doubtful; see the notes after them."], "whole_molecule": {"held_by": "1 bond between its O and the face's Pt and 1 bond between its C and the face's Pt", "shortest_distances_Å": {"its O to the face's Pt": 2.03, "its C to the face's Pt": 2.16}, "its_most_stretched_bond": "C–O, by 11%", "bader_charge_of_the_bound_molecule_e": -0.2, "binding_energy_eV": {"r²SCAN+rVV10": -0.95, "rev-vdW-DF2": -0.64, "optB88-vdW": -0.68, "spread": "0.31 eV (33%)"}, "vibrations": "calculated", "desorption": {"log10_prefactor_per_second_at_250_C": 18.3, "log10_rate_constant_per_second": {"r²SCAN+rVV10": [7.5, 9.6, 11.0], "rev-vdW-DF2": [11.2, 12.6, "at once"], "optB88-vdW": [10.7, 12.2, "at once"], "spread": [3.7, 3.0, null]}}}, "fastest_reaction_by_r²SCAN+rVV10_at_250_C": {"equation": "butanal → C₄H₇O* + H*, by C–H scission", "sort": "scission of one of its C–H bonds", "lengths_at_its_top_Å": {"C–H, parting": 1.19}, "bader_charge_of_the_gas's_atoms_at_its_end_e": 0.0, "barrier_eV": {"r²SCAN+rVV10": 0.12, "rev-vdW-DF2": 0.11, "optB88-vdW": 0.15, "spread": "0.04 eV (33%)"}, "vibrations": "calculated", "log10_prefactor_per_second_at_250_C": 12.5}, "notes_on_the_results": {"doubts": ["The program warned of the electronic state or energy of the bound molecule (unconfirmed nonmagnetic state)."]}}, "SiO₂": {"cell": "1.45 nm², 101 atoms before the gas, 1×1 k-points and 540 eV", "whole_molecule": {"held_by": "2 hydrogen bonds between its O and the face's H", "shortest_distances_Å": {"its O to the face's H": 1.8}, "bader_charge_of_the_bound_molecule_e": 0.05, "binding_energy_eV": {"r²SCAN+rVV10": -1.19, "rev-vdW-DF2": -1.14, "optB88-vdW": -1.36, "HSE06-D3(BJ)": -1.23, "ωB97M-V": -1.19, "spread": "0.22 eV (18%)"}, "vibrations": "calculated", "desorption": {"log10_prefactor_per_second_at_250_C": 18.0, "log10_rate_constant_per_second": {"r²SCAN+rVV10": [5.1, 7.6, 9.2], "rev-vdW-DF2": [5.7, 8.1, 9.6], "optB88-vdW": [3.0, 5.9, 7.8], "HSE06-D3(BJ)": [4.6, 7.2, 8.9], "ωB97M-V": [5.1, 7.6, 9.2], "spread": [2.7, 2.2, 1.8]}}}, "fastest_reaction_by_r²SCAN+rVV10_at_250_C": {"equation": "O–H* + butanal → O–(butanal·H)*", "doubts": ["Some of these results are doubtful; see the notes after them."], "sort": "addition of the face's O–H across its C=O bond", "lengths_at_its_top_Å": {"O–H, parting": 1.63, "H–O, forming": 1.02, "C–O, forming": 2.07}, "bader_charge_of_the_gas's_atoms_at_its_end_e": -0.03, "barrier_eV": {"r²SCAN+rVV10": 1.19, "rev-vdW-DF2": 1.15, "optB88-vdW": 1.25, "HSE06-D3(BJ)": 1.35, "ωB97M-V": 1.41, "spread": "0.26 eV (22%)"}, "top_eV": {"r²SCAN+rVV10": 0.0, "rev-vdW-DF2": 0.01, "optB88-vdW": -0.12, "HSE06-D3(BJ)": 0.12, "ωB97M-V": 0.22, "spread": "0.34 eV"}, "vibrations": "calculated", "log10_prefactor_per_second_at_250_C": 12.4, "notes_on_the_results": {"doubts": ["By r²SCAN+rVV10 at 250 °C its product mostly falls back, so its rate rests on the assumed further step, and would be higher if that is quicker."]}}, "other_reactions": [{"equation": "butanal → C₄H₈O*, with new covalent bonds"}]}}, "inhibitor_layers": {"Pt(111)": {"form": "a layer of C₄H₇O from butanal, held by C–Pt and O–Pt bonds (butanal → C₄H₇O* + ½ H₂)", "molecules_in_the_cell": 9, "molecules_per_nm2": 5.4, "height_Å": 6.3, "bonds_to_the_face": {"C–Pt": {"for_each_molecule": 1.0, "mean_Å": 1.96}, "O–Pt": {"for_each_molecule": 0.4, "mean_Å": 2.26}}, "share_of_the_face_hidden_from_above": 0.99, "widest_opening_from_above_Å": 0.4, "widest_opening_with_one_missing_Å": 3.1, "energy_of_adding_the_first_eV": {"r²SCAN+rVV10": -1.48, "rev-vdW-DF2": -1.18, "optB88-vdW": -1.22, "spread": "0.30 eV (20%)"}, "loss_by_heat": {"equation": "C₄H₇O* → C₄H₆O + H*", "doubts": ["Some of these results are doubtful; see the notes after them."], "note": "In r²SCAN+rVV10 its top is crossed far faster than this, and the rate is set by the escape of what leaves.", "reaction_energy_with_the_by_product_adsorbed_eV": {"r²SCAN+rVV10": 0.29, "rev-vdW-DF2": 0.38, "optB88-vdW": 0.47, "spread": "0.18 eV (62%)"}, "reaction_energy_with_the_by_product_in_the_gas_eV": {"r²SCAN+rVV10": 2.21, "rev-vdW-DF2": 1.92, "optB88-vdW": 2.08, "spread": "0.29 eV (13%)"}, "vibrations": "calculated", "log10_rate_per_molecule_per_second": {"r²SCAN+rVV10": [-4.7, -0.2, 2.8], "rev-vdW-DF2": [-1.2, 2.6, 5.0], "optB88-vdW": [-3.2, 1.1, 3.8], "spread": [3.5, 2.8, 2.2]}, "notes_on_the_results": {"doubts": ["The layer is crowded, in that its weakest molecule gains 0.7 eV less than a lone one in r²SCAN+rVV10. Any one molecule's loss can relieve that, so a fast loss may only thin the layer."]}}, "loss_by_H₂": {"equation": "C₄H₇O* + H₂ → butanal + H*", "doubts": ["Some of these results are doubtful; see the notes after them."], "reaction_energy_with_the_by_product_in_the_gas_eV": {"r²SCAN+rVV10": 0.74, "rev-vdW-DF2": 0.6, "optB88-vdW": 0.81, "spread": "0.21 eV (28%)"}, "vibrations": "calculated", "log10_rate_per_molecule_per_second": {"r²SCAN+rVV10": [-3.5, -2.1, -1.2], "rev-vdW-DF2": [-4.5, -3.0, -1.9], "optB88-vdW": [-5.2, -3.5, -2.4], "spread": [1.7, 1.4, 1.2]}, "notes_on_the_results": {"doubts": ["Its saddle is DFT's version of a proposed path's top, and wasn't joined to the reactants and the product, so a higher one may lie on the way.", "This is of H₂'s binding. No bound state of the whole molecule was found.", "The layer is crowded, in that its weakest molecule gains 0.7 eV less than a lone one in r²SCAN+rVV10. Any one molecule's loss can relieve that, so a fast loss may only thin the layer."]}}}, "SiO₂": {"no_layer": "No layer was built, since by r²SCAN+rVV10 the whole molecule leaves within a second even at 100 °C, and no reaction that was found would leave a lasting product within an hour at 1 kPa and up to 400 °C."}}, "precursor_on_a_full_layer": {"Pt(111)": {"note": "These take the layer as given, though r²SCAN+rVV10 doesn't show it to stay at 350 °C.", "cell": "1.67 nm², with 208 atoms in the slab and its layer, 2×2 k-points and a cutoff of 570 eV", "not_searched": ["The products of scission of its Ru–CO bond didn't keep their bonds as DFT relaxed them."], "whole_molecule": {"held_by": "no bond or hydrogen bond, going by distances", "shortest_distances_Å": {"its C to an inhibitor's H": 2.7}, "height_of_its_Ru_above_the_undisturbed_layer's_highest_heavy_atom_Å": 3.2, "bader_charge_of_the_bound_molecule_e": -0.01, "binding_energy_eV": {"r²SCAN+rVV10": -0.4, "rev-vdW-DF2": -0.34, "optB88-vdW": -0.53, "spread": "0.19 eV (48%)"}, "vibrations": "estimated", "desorption": {"log10_rate_constant_per_second": {"r²SCAN+rVV10": ["at once", "at once", "at once"], "rev-vdW-DF2": ["at once", "at once", "at once"], "optB88-vdW": [12.6, "at once", "at once"]}}}, "fastest_reaction_by_r²SCAN+rVV10_at_250_C": {"equation": "Ru(tmm)(CO)₃ → C₇H₅O₃Ru* + H*, by C–H scission", "doubts": ["Its way in between the inhibitors wasn't followed all the way from the gas, and may have a higher point.", "Some of these results are doubtful; see the notes after them."], "sort": "scission of one of its C–H bonds", "lengths_at_its_top_Å": {"C–H, parting": 1.58}, "barrier_eV": {"r²SCAN+rVV10": 3.05, "rev-vdW-DF2": 3.47, "optB88-vdW": 3.53, "spread": "0.48 eV (16%)"}, "reaction_energy_eV": {"r²SCAN+rVV10": 1.96, "rev-vdW-DF2": 2.5, "optB88-vdW": 2.32, "spread": "0.54 eV (28%)"}, "vibrations": "estimated", "log10_prefactor_per_second_at_250_C": 11.5, "notes_on_the_results": {"doubts": ["By r²SCAN+rVV10 at 250 °C its H could return within a second, so its rate holds only if that H is carried off.", "Its saddle wasn't followed down to the reactants and the products.", "The search met a form of the layer that lies 0.19 eV below the one that it was given, and its energies count from that.", "The search moved inhibitors by up to 2.1 Å across the face, and the energies include that. No barrier to those moves was calculated, so the layer may block more than this shows."]}}, "log10_rate_of_the_fastest_reaction_per_site_per_second": {"r²SCAN+rVV10": [-32.9, -27.1, -23.0], "rev-vdW-DF2": [-38.6, -31.7, -26.9], "optB88-vdW": [-37.0, -30.4, -25.8], "spread": [5.7, 4.6, 3.9]}, "notes_on_the_results": {"doubts": ["The search met a form of the layer that lies 0.19 eV below the one that it was given, and its energies count from that."]}}}}